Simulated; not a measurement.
{"material": "amorphous Al₀.₇Mg₀.₃O₀.₉₈N₀.₂₅ on GaN", "family": "amorphous insulators on GaN and silicon carbide", "design": {"channel": "GaN", "host": "Al", "guest": "Mg", "share": 0.3, "nitrogen": 0.2}, "what": "one cell of amorphous Al₀.₇Mg₀.₃O₀.₉₈N₀.₂₅", "formula": "Al40Mg17N14O56", "method": "Quenched from the melt with the learned potential PET-MAD, which also gave the vibrations, and relaxed with its cell in r²SCAN (our DFT code). The gap with vibrations is from one snapshot, so its difference from the gap at rest is noisy. A gap is at Γ. It passes over one filled level for every 20 anions, and up to as many empty ones that are spread over fewer than ten atoms. The optical permittivity is from r²SCAN in VASP.", "check_against_measurements": {"summary": "Barriers for holes were compared with 18 photoemission values from three groups, mostly of simple oxides on GaN. A change of insulator within one group's values was 0.63 eV off, against 1.03 eV for predicting no change, but among the metal oxides alone it was hardly better than predicting no change. Barriers for electrons failed the same check (1.6 eV off, no better than no change), and oxynitrides, the interface's own dipole and the other properties are unchecked.", "properties": {"barrier for holes": {"bar": "missed, with an error in a change of 0.63 eV, where 0.5 was allowed and predicting no change gives 1.03", "least_change_taken_as_resolved": "0.65 eV"}}, "failed": {"barrier for electrons": "an error in a change of 1.63 eV, against a bar of 0.50 and 1.60 for predicting no change"}}, "known_limit": "Against 12 measured cases on GaN and SiC, ten of this method's conduction edges were within about 0.8 eV, as often high as low. MgO's was about 3 eV too low, and that of an oxide of Al and Ti 1.5 eV too high. So a change in the barrier for electrons between insulators was no better than predicting none.", "caveats": ["By our own rule, a cell is partly crystallised if its cations' strongest Bragg peak is over half a perfect crystal's. Glassy ones have 0.15 to 0.4 of it, and some lie between.", "The hybrid's gaps of these glasses can miss those of real films by about 2 eV either way. Silica's is 9.9 eV against a measured 8.9 (Afanas'ev and Stesmans, 2000), and MgO's barriers on GaN are 2.3 eV for holes and 0.1 for electrons, against a measured 1.2 and 2.8 (Supardan and colleagues, 2019)."], "quench_ps": 13.8, "partly_crystallised": false, "gap_ev": {"r2scan": 3.438, "hse06": 4.299, "dielectric_dependent_pbe0": 5.761, "dielectric_dependent_pbe0_with_vibrations": 5.45}, "cations": {"Al": {"anions_around": 4.15, "median_bond_angstrom": 1.809}, "Mg": {"anions_around": 4.588, "median_bond_angstrom": 2.06}}, "largest_force_left_ev_angstrom": 0.048, "structure_from_learned_potential": {"lattice_angstrom": [[11.436, 0.0, 0.0], [0.0, 11.436, 0.0], [0.0, 0.0, 11.436]], "sites_fractional": [["Mg", 0.6534, 0.7346, 0.6453], ["N", 0.1199, 0.685, 0.4084], ["Mg", 0.5537, 0.048, 0.0053], ["O", 0.118, 0.256, 0.9834], ["Al", 0.5522, 0.9499, 0.7329], ["Mg", 0.6502, 0.315, 0.5739], ["Mg", 0.8193, 0.1328, 0.1379], ["Al", 0.1384, 0.7327, 0.8035], ["Al", 0.6059, 0.9248, 0.1913], ["O", 0.271, 0.1057, 0.405], ["O", 0.6522, 0.659, 0.9588], ["O", 0.258, 0.66, 0.7467], ["Al", 0.6379, 0.4583, 0.2988], ["Al", 0.7083, 0.8713, 0.379], ["O", 0.0095, 0.8181, 0.1164], ["Al", 0.1561, 0.1144, 0.9387], ["O", 0.6633, 0.7468, 0.4644], ["Mg", 0.0097, 0.8165, 0.3204], ["N", 0.4003, 0.7487, 0.271], ["Al", 0.6781, 0.1796, 0.8683], ["O", 0.6054, 0.1891, 0.4767], ["O", 0.7095, 0.2662, 0.7448], ["O", 0.1687, 0.882, 0.811], ["Al", 0.068, 0.9677, 0.1309], ["O", 0.5889, 0.2166, 0.9854], ["O", 0.7668, 0.4343, 0.3788], ["Al", 0.0863, 0.6304, 0.55], ["O", 0.9333, 0.2726, 0.1358], ["N", 0.6498, 0.5711, 0.1846], ["O", 0.9495, 0.2878, 0.7768], ["O", 0.1455, 0.4996, 0.5935], ["Al", 0.0443, 0.5764, 0.3069], ["Al", 0.6759, 0.5245, 0.0277], ["O", 0.8209, 0.1414, 0.9354], ["O", 0.5419, 0.4426, 0.0007], ["O", 0.2517, 0.8167, 0.0509], ["Al", 0.2499, 0.7733, 0.3575], ["Al", 0.3014, 0.4113, 0.1275], ["O", 0.674, 0.9628, 0.6197], ["O", 0.9165, 0.5943, 0.5552], ["N", 0.2899, 0.3716, 0.4389], ["O", 0.484, 0.671, 0.6325], ["Al", 0.4804, 0.61, 0.2303], ["O", 0.3906, 0.5373, 0.1301], ["Al", 0.7785, 0.6662, 0.201], ["Mg", 0.9058, 0.315, 0.9615], ["N", 0.3846, 0.2667, 0.1438], ["O", 0.1861, 0.3656, 0.782], ["Al", 0.4264, 0.4337, 0.4582], ["O", 0.1289, 0.1246, 0.7867], ["Al", 0.8489, 0.2367, 0.6719], ["O", 0.8241, 0.3681, 0.593], ["Al", 0.9054, 0.6736, 0.6901], ["O", 0.1764, 0.3596, 0.2008], ["Al", 0.9018, 0.0473, 0.3557], ["Al", 0.8789, 0.4578, 0.482], ["Mg", 0.4014, 0.9643, 0.3689], ["O", 0.016, 0.4526, 0.9584], ["O", 0.5099, 0.4115, 0.5853], ["O", 0.1104, 0.2547, 0.5723], ["O", 0.6801, 0.5611, 0.696], ["N", 0.8585, 0.9098, 0.4419], ["O", 0.8183, 0.7889, 0.6515], ["Al", 0.8333, 0.9551, 0.6093], ["Al", 0.5336, 0.3108, 0.091], ["N", 0.734, 0.8235, 0.2183], ["O", 0.041, 0.017, 0.9762], ["Al", 0.9496, 0.5871, 0.9625], ["Mg", 0.8364, 0.722, 0.4678], ["O", 0.4025, 0.8679, 0.766], ["N", 0.5838, 0.9728, 0.3629], ["O", 0.4658, 0.0135, 0.608], ["Mg", 0.3204, 0.9247, 0.6178], ["Mg", 0.271, 0.4899, 0.71], ["O", 0.4283, 0.5078, 0.7903], ["Al", 0.1685, 0.041, 0.3066], ["Al", 0.1415, 0.3912, 0.4822], ["Al", 0.8997, 0.0079, 0.9042], ["N", 0.5082, 0.532, 0.3704], ["O", 0.8242, 0.8924, 0.9717], ["O", 0.6178, 0.321, 0.2235], ["O", 0.28, 0.451, 0.9763], ["Mg", 0.3096, 0.9035, 0.9113], ["O", 0.0478, 0.0926, 0.3957], ["O", 0.8977, 0.6596, 0.3107], ["Al", 0.534, 0.5269, 0.6809], ["Al", 0.1485, 0.1198, 0.5091], ["O", 0.051, 0.7169, 0.6774], ["Al", 0.5503, 0.7693, 0.9474], ["Al", 0.087, 0.9846, 0.7324], ["O", 0.9345, 0.9653, 0.7561], ["N", 0.1611, 0.1124, 0.1633], ["O", 0.5974, 0.0515, 0.838], ["Mg", 0.7712, 0.7531, 0.886], ["O", 0.3397, 0.8328, 0.4752], ["N", 0.9245, 0.0004, 0.1997], ["O", 0.3016, 0.0686, 0.9674], ["O", 0.161, 0.9978, 0.5991], ["N", 0.1681, 0.8897, 0.2759], ["O", 0.8756, 0.6192, 0.8262], ["O", 0.4235, 0.6853, 0.9173], ["O", 0.0798, 0.679, 0.9351], ["O", 0.8668, 0.1089, 0.5967], ["Al", 0.0921, 0.2632, 0.7257], ["Al", 0.0863, 0.254, 0.1383], ["Al", 0.1503, 0.3959, 0.925], ["O", 0.1114, 0.6062, 0.1725], ["Al", 0.3715, 0.8499, 0.1479], ["N", 0.0099, 0.4318, 0.3892], ["Mg", 0.2949, 0.2618, 0.3096], ["O", 0.6153, 0.8156, 0.8051], ["O", 0.814, 0.1704, 0.322], ["N", 0.5108, 0.878, 0.058], ["O", 0.3809, 0.0041, 0.1987], ["O", 0.6569, 0.0641, 0.1481], ["Al", 0.3194, 0.1202, 0.1154], ["Al", 0.4183, 0.5275, 0.9539], ["O", 0.8556, 0.646, 0.0668], ["Mg", 0.6421, 0.162, 0.3081], ["Al", 0.1279, 0.7241, 0.0799], ["Al", 0.5854, 0.0442, 0.5154], ["Al", 0.4013, 0.7085, 0.7622], ["Al", 0.8585, 0.8748, 0.1233], ["Mg", 0.7765, 0.4512, 0.7819], ["Mg", 0.4856, 0.7134, 0.4478], ["Mg", 0.8831, 0.3248, 0.2944], ["O", 0.7779, 0.4329, 0.9528]]}, "structure_after_r2scan": {"lattice_angstrom": [[11.324, -0.057, 0.104], [-0.057, 11.405, 0.054], [0.104, 0.054, 11.538]], "sites_fractional": [["Mg", 0.6507, 0.7428, 0.6422], ["N", 0.1181, 0.6849, 0.4094], ["Mg", 0.5569, 0.0478, 0.0085], ["O", 0.1199, 0.2537, 0.9811], ["Al", 0.548, 0.9511, 0.7353], ["Mg", 0.6444, 0.3096, 0.5794], ["Mg", 0.8193, 0.1359, 0.1405], ["Al", 0.133, 0.7296, 0.8053], ["Al", 0.6037, 0.9234, 0.1935], ["O", 0.2725, 0.1029, 0.4024], ["O", 0.6617, 0.6667, 0.9589], ["O", 0.2564, 0.6564, 0.7558], ["Al", 0.6361, 0.4606, 0.2987], ["Al", 0.7077, 0.872, 0.3795], ["O", 0.0039, 0.8171, 0.121], ["Al", 0.1578, 0.1133, 0.9346], ["O", 0.6626, 0.7468, 0.465], ["Mg", 0.008, 0.8149, 0.3189], ["N", 0.3975, 0.7494, 0.27], ["Al", 0.6796, 0.1792, 0.8689], ["O", 0.5999, 0.188, 0.4782], ["O", 0.7088, 0.2704, 0.7479], ["O", 0.1675, 0.8796, 0.8084], ["Al", 0.0701, 0.9665, 0.132], ["O", 0.5946, 0.2173, 0.9882], ["O", 0.768, 0.4397, 0.3735], ["Al", 0.0865, 0.6279, 0.5505], ["O", 0.9329, 0.2753, 0.1329], ["N", 0.6449, 0.5755, 0.1867], ["O", 0.9516, 0.2913, 0.7715], ["O", 0.152, 0.4989, 0.5916], ["Al", 0.0452, 0.5763, 0.309], ["Al", 0.6893, 0.5348, 0.0326], ["O", 0.824, 0.1426, 0.9324], ["O", 0.5531, 0.4473, 0.0006], ["O", 0.2466, 0.8184, 0.0516], ["Al", 0.248, 0.7734, 0.3569], ["Al", 0.3027, 0.4105, 0.1254], ["O", 0.6692, 0.9583, 0.6182], ["O", 0.9155, 0.5919, 0.5559], ["N", 0.2903, 0.3658, 0.4337], ["O", 0.4823, 0.6738, 0.632], ["Al", 0.4784, 0.6107, 0.2311], ["O", 0.3929, 0.5364, 0.1298], ["Al", 0.7784, 0.6654, 0.2077], ["Mg", 0.911, 0.3138, 0.9563], ["N", 0.3868, 0.2671, 0.1401], ["O", 0.1951, 0.3601, 0.78], ["Al", 0.4256, 0.4303, 0.4585], ["O", 0.1285, 0.1228, 0.7853], ["Al", 0.8492, 0.2393, 0.6712], ["O", 0.8193, 0.3636, 0.5857], ["Al", 0.9021, 0.6704, 0.6884], ["O", 0.1752, 0.3587, 0.1972], ["Al", 0.9022, 0.0494, 0.354], ["Al", 0.8765, 0.458, 0.4794], ["Mg", 0.3976, 0.9643, 0.3653], ["O", 0.0231, 0.4516, 0.9491], ["O", 0.5059, 0.4121, 0.5873], ["O", 0.1115, 0.2531, 0.5716], ["O", 0.6836, 0.5646, 0.6903], ["N", 0.8568, 0.9128, 0.442], ["O", 0.8198, 0.7897, 0.6499], ["Al", 0.8305, 0.955, 0.6066], ["Al", 0.5388, 0.3141, 0.0903], ["N", 0.7333, 0.8236, 0.2217], ["O", 0.0428, 0.0155, 0.9781], ["Al", 0.9389, 0.5757, 0.9601], ["Mg", 0.8365, 0.7228, 0.4701], ["O", 0.4022, 0.8633, 0.7686], ["N", 0.5811, 0.9721, 0.3649], ["O", 0.4607, 0.0144, 0.6134], ["Mg", 0.318, 0.9178, 0.6194], ["Mg", 0.2747, 0.4907, 0.71], ["O", 0.4339, 0.517, 0.7913], ["Al", 0.1672, 0.0412, 0.3063], ["Al", 0.1426, 0.3902, 0.4814], ["Al", 0.9017, 0.0085, 0.9061], ["N", 0.5057, 0.5336, 0.3722], ["O", 0.8225, 0.8942, 0.9759], ["O", 0.6187, 0.3225, 0.2241], ["O", 0.2868, 0.4486, 0.9745], ["Mg", 0.3068, 0.9013, 0.9102], ["O", 0.048, 0.0954, 0.3961], ["O", 0.8971, 0.6616, 0.3146], ["Al", 0.5363, 0.5308, 0.6759], ["Al", 0.1501, 0.1188, 0.5079], ["O", 0.051, 0.7122, 0.6775], ["Al", 0.554, 0.7712, 0.9496], ["Al", 0.0857, 0.9826, 0.7318], ["O", 0.933, 0.9613, 0.7609], ["N", 0.162, 0.1128, 0.164], ["O", 0.5956, 0.0525, 0.8389], ["Mg", 0.773, 0.7654, 0.873], ["O", 0.3376, 0.8325, 0.4741], ["N", 0.9254, 0.0043, 0.1999], ["O", 0.3021, 0.0673, 0.966], ["O", 0.159, 0.9959, 0.598], ["N", 0.1671, 0.8902, 0.2748], ["O", 0.8723, 0.6224, 0.826], ["O", 0.4265, 0.6857, 0.9235], ["O", 0.0694, 0.6803, 0.9375], ["O", 0.8638, 0.1079, 0.6037], ["Al", 0.0958, 0.2624, 0.7233], ["Al", 0.0866, 0.2527, 0.1351], ["Al", 0.1579, 0.3934, 0.9211], ["O", 0.1124, 0.6074, 0.1754], ["Al", 0.369, 0.8497, 0.1461], ["N", 0.0114, 0.4319, 0.3907], ["Mg", 0.2952, 0.26, 0.3042], ["O", 0.6155, 0.8181, 0.8045], ["O", 0.8134, 0.1725, 0.3227], ["N", 0.5132, 0.8773, 0.06], ["O", 0.3818, 0.0044, 0.1951], ["O", 0.6576, 0.0635, 0.1509], ["Al", 0.3205, 0.1203, 0.1123], ["Al", 0.4261, 0.5284, 0.9571], ["O", 0.8517, 0.6215, 0.0773], ["Mg", 0.6397, 0.1628, 0.3102], ["Al", 0.1204, 0.7225, 0.0783], ["Al", 0.5795, 0.0416, 0.5162], ["Al", 0.4031, 0.7017, 0.7692], ["Al", 0.8556, 0.8806, 0.1264], ["Mg", 0.7696, 0.4531, 0.7842], ["Mg", 0.4834, 0.7132, 0.4471], ["Mg", 0.8842, 0.3279, 0.2926], ["O", 0.7895, 0.4404, 0.9515]]}, "run_times": ["r²SCAN and HSE06 on the channel's crystal in our DFT code (4 atoms): 11 s on 16 vCPUs (Intel Xeon).", "melt, quench and vibrations of the glass with PET-MAD, 6 runs (127 atoms): 2,707 to 2,852 s each on 4 vCPUs (AMD EPYC).", "r²SCAN relaxation of the glass in our DFT code, 6 runs (127 atoms): 159 to 229 s each on 16 vCPUs (AMD EPYC, Intel Xeon).", "levels of the glass in our DFT code, once with HSE06 and twice with dielectric-dependent PBE0, 6 runs (127 atoms): 179 to 374 s each on 16 vCPUs (AMD EPYC).", "melt and quench of the insulator on the channel with PET-MAD, 10 runs (310 atoms): 842 to 1,916 s each on 16 vCPUs (AMD EPYC, Intel Xeon).", "r²SCAN relaxation of the stack in our DFT code, 10 runs (400 atoms): 292 to 769 s each on 16 vCPUs (AMD EPYC, Intel Xeon)."]}